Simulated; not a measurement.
{"formula": "GaAlN2", "space_group": "P-4m2", "property": "shifts of the vibrations at Γ with pressure", "method": {"name": "harmonic modes at Γ, from force constants by perturbation theory in r²SCAN, in cells with 2% less and more volume, with the shape and atoms relaxed", "program": "The DFT code, with our own scripts for the modes and their slopes", "known_error": "In our tests on 14 insulators without moments, half of 62 measured slopes, all under 10 cm⁻¹ per GPa, were met within 0.4, and nine in ten within 1.1."}, "notes": ["A Grüneisen parameter is −d ln ν/d ln V, and a slope is that times the frequency over the bulk modulus, both at zero pressure and 0 K.", "Polar modes are taken at their transverse frequencies.", "In our tests, two codes' Grüneisen parameters differed by up to 0.15 for lines above 170 cm⁻¹, and mostly by up to 0.4 for those from 90 to 150, and none under 90 was compared.", "The remaining notes are on the crystal's structure and ground state.", "The gap in r²SCAN is typically 20 to 30% too narrow, by our tests."], "caution": "The crystal's structure or ground state is in some doubt; see the notes after the results.", "values": {"highest_mode_slope_cm-1_per_GPa": 4.2, "highest_mode_gruneisen_parameter": 1.2, "least_gruneisen_parameter_of_modes_from_50_cm-1": 0.24, "modes": [{"frequency_cm-1": 264, "symmetry": "E", "allowed_in": "Raman and infrared", "gruneisen_parameter": 0.24, "slope_cm-1_per_GPa": 0.3, "kinetic_energy_and_motion": "Al 47%, Ga 36%, N 18%"}, {"frequency_cm-1": 446, "symmetry": "B2", "allowed_in": "Raman and infrared", "gruneisen_parameter": 1.04, "slope_cm-1_per_GPa": 2.3, "kinetic_energy_and_motion": "Ga 43%, Al 37%, N 20%"}, {"frequency_cm-1": 583, "symmetry": "E", "allowed_in": "Raman and infrared", "gruneisen_parameter": 1.39, "slope_cm-1_per_GPa": 4.0, "kinetic_energy_and_motion": "N 87%; stretches Ga–N"}, {"frequency_cm-1": 628, "symmetry": "B2", "allowed_in": "Raman and infrared", "gruneisen_parameter": 1.36, "slope_cm-1_per_GPa": 4.2, "kinetic_energy_and_motion": "N 58%, Al 42%; stretches Al–N"}, {"frequency_cm-1": 675, "symmetry": "E", "allowed_in": "Raman and infrared", "gruneisen_parameter": 1.57, "slope_cm-1_per_GPa": 5.2, "kinetic_energy_and_motion": "N 73%, Al 27%; stretches Al–N"}, {"frequency_cm-1": 708, "symmetry": "A1", "allowed_in": "Raman", "gruneisen_parameter": 1.2, "slope_cm-1_per_GPa": 4.2, "kinetic_energy_and_motion": "N 100%; stretches Ga–N and Al–N"}], "bulk_modulus_GPa": 204, "percent_change_of_axes_for_1_percent_of_volume": {"a": 0.33, "c": 0.33}}, "structure": {"cell": {"a": 3.139, "c": 4.423}, "sites": [["Ga", "1a", 0, 0, 0], ["Al", "1c", 0.5, 0.5, 0.5], ["N", "2g", 0, 0.5, 0.2609]], "relaxed_in": "r²SCAN", "starting_structure": "a calculated one from the Open Quantum Materials Database"}, "ground_state": {"method": "r²SCAN", "program": "dft", "energy_above_hull_meV_per_atom": 16, "magnetic_order": "none"}, "notes_on_the_results": {"notes": ["A separate calculation of its harmonic spectrum, by frozen waves, found no imaginary mode at its own wavevectors.", "The remaining notes are on the crystal's structure and ground state.", "Another structure of this formula, one from the Materials Project in space group P3m1, lies 8 meV per atom below the crystal."]}, "run_times": {"this_property": ["r²SCAN relaxation in a fixed cell, 5 runs (4 atoms, 864 k-points): from 6 s (1 step) to 8 s (3 steps) on 4 vCPUs, summing to 34 s.", "r²SCAN DFPT Γ-point phonons with their ground state, 3 runs (4 atoms, 192 k-points): 10 s each on 4 vCPUs (AMD EPYC), summing to 30 s.", "Together these used 4.3 vCPU-minutes."]}}